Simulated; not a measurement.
{"formula": "Cs2SrP2O6", "space_group": "R-3m", "property": "band gap", "method": {"name": "HSE06, without phonons or spin–orbit coupling, but for the values that name the coupling", "program": "dft"}, "notes": ["Coordinates of k are in the reciprocal axes of the conventional cell."], "structure": {"cell": {"a": 6.184, "c": 17.592}, "sites": [["Cs", "6c", 0, 0, 0.2292], ["Sr", "3a", 0, 0, 0], ["P", "6c", 0, 0, 0.4373], ["O", "18h", 0.1375, 0.8625, 0.5877]], "relaxed_in": "r²SCAN", "starting_structure": "a calculated one from the Alexandria database"}, "values": {"band_gap_eV": 6.37, "gap_type": "indirect", "valence_top_at": "zone-boundary point k = (0, 0, 1.5)", "conduction_bottom_at": "Γ", "least_direct_gap_eV": 6.92, "least_direct_gap_at": "Γ", "band_gap_with_spin_orbit_eV": 6.37}, "ground_state": {"method": "r²SCAN", "program": "dft", "energy_above_hull_meV_per_atom": 0, "band_gap_eV": 5.57, "magnetic_order": "none"}, "notes_on_the_results": {"notes": ["Spin–orbit coupling doesn't change the gap in r²SCAN on this structure, and so is taken not to change HSE06's."], "on_the_method": {"known_error": "In our tests on 19 crystals other than halides to which it gave over 6 eV, HSE06 missed the measured gap, mostly an edge of absorption, by 0.65 eV on average, and was usually too narrow."}}, "run_times": {"this_property": ["HSE06 single point with band energies (11 atoms, 3×3×3 k-mesh, bands at 3 k-points): 7 s on 16 vCPUs (AMD EPYC).", "r²SCAN+SOC single point with band energies (11 atoms, 4×4×4 k-mesh, with a search for the band edges over many further k-points): 6 s on 16 vCPUs (AMD EPYC).", "Together these used 3.5 vCPU-minutes.", "Of these, the runs added for a study of the band edges with spin–orbit coupling (methods run: r²SCAN+SOC) used 96 vCPU-seconds.", "A calculation may also rest on runs that weren't added for it."]}}